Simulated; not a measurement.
{"material": "amorphous Sn₅₈Zn₂₇W₁₅ oxide", "family": "amorphous oxide semiconductors", "design": {"base": "Sn", "second": "Zn", "second_percent": 27, "third": "W", "third_percent": 15, "fourth": null, "fourth_percent": 0}, "nominal_atomic_percent": {"O": 65.28, "Sn": 20.14, "W": 5.21, "Zn": 9.38}, "method": "One cell of this glass, which learned potentials quenched from the melt and DFT then relaxed. One cell's values scatter about the glass's. Springs kept the hot anions from pairing. So fast a quench leaves more disorder than a real glass has, and the composition may really crystallise or unmix. VASP then calculated the cells in r²SCAN+rVV10 at one k-point, without spin. A cell counts as relaxed if no force is over 0.15 eV/Å. A learned potential proposes how the ions follow a strain or a field, and directions in which it slides are pinned. That can leave one cell's modulus a fifth too high. The moduli are Voigt's averages, an upper bound. Neighbours are counted within 1.32 times the cation's usual distance to its three nearest anions, and their means are over the cations. The mean bond length averages each kind of bond's median. The formation energy is from the elements' crystals and molecules, whose runs had their own cutoff and k-meshes, with no correction. The electrons' responses are plain r²SCAN's. ε∞ is from our DFT code, by perturbation theory on a 3×3×3 mesh, with the cells as VASP had relaxed them. The ions' part of κ is VASP's, with Born charges from a finite field at one k-point. The spectrum is VASP's, of independent electrons on a 3×3×3 mesh, with the empty bands raised by HSE06's shift. Tauc's line is fitted where α is 30,000 to 200,000 per cm, and no gap is given where it ends well below the cells' lowest transitions. The index is at 633 nm, from our DFT code's ε∞, with that spectrum's dispersion.", "check_against_measurements": {"summary": "Against measurements on dense films and bulk glasses of oxides and oxynitrides, this method's mean error, and its root-mean-square error in a change, were: density 1% low and 5% (45 cases); Young's modulus 18% low and 21% (29 cases); index 1% high and 3% (34 cases); dielectric constant κ 3% low and 37% (76 cases); Tauc gap 13% low and 23% (31 cases, and 1 with no value). Over amorphous materials of all sorts, they were 1% high and 2% for 50 bond lengths, and 1% high and 13% for 53 coordination numbers. No formation energy or thermal conductivity was compared. Those cases had ε∞ from VASP's finite field at one k-point, so the index and κ with our DFT code's ε∞ haven't been compared with measurements.", "properties": {"density": {"bar": "met", "least_change_taken_as_resolved": "12%"}, "Young's modulus": {"bar": "missed, with an error in a change of 21% (23% among films), against a bar of 11% and 64% for predicting no change", "least_change_taken_as_resolved": "26%"}, "refractive index": {"bar": "missed, with an error in a change of 4.1% among films, against a bar of 3.5% and 19% for predicting no change", "least_change_taken_as_resolved": "7%"}, "dielectric constant κ": {"bar": "missed, with an error in a change of 37% (45% among films), against a bar of 15% and 90% for predicting no change", "least_change_taken_as_resolved": "57%"}, "mean bond length": {"bar": "missed, with an error in a change of 2.7% among films, against a bar of 2% and 22% for predicting no change", "least_change_taken_as_resolved": "4%"}, "mean coordination number": {"bar": "missed, with an error in a change of 13% (15% among films), against a bar of 10% and 69% for predicting no change", "least_change_taken_as_resolved": "17%"}}}, "atoms_in_the_cell": {"O": 64, "Sn": 20, "W": 5, "Zn": 9}, "density_g_per_cm3": 6.324, "youngs_modulus_gpa": 90.219, "mean_coordination": 5.441, "mean_bond_length_angstrom": 2.019, "formation_energy_ev_per_atom": -1.823, "static_dielectric_constant": 14.017, "refractive_index": 2.064, "tauc_gap_ev": 3.148, "bulk_modulus_gpa": 79.129, "shear_modulus_gpa": 34.435, "electronic_dielectric_constant": 4.073, "hse06_gap_between_levels_at_gamma_ev": 2.8, "failures": [], "structure_from_the_learned_potential": {"cubic_cell_side_angstrom": 10.92, "positions_angstrom": {"O": [[4.572, 3.986, 1.65], [7.907, 10.755, 3.396], [1.991, 7.285, 8.4], [8.303, 0.28, 0.603], [2.642, 4.171, 9.555], [9.114, 9.052, 7.664], [6.928, 10.471, 6.294], [5.187, 4.283, 7.997], [4.104, 10.376, 7.237], [2.957, 8.397, 5.672], [1.173, 10.144, 7.725], [2.237, 1.284, 5.68], [10.303, 6.761, 9.105], [4.162, 6.687, 10.792], [10.372, 3.48, 1.647], [8.871, 3.137, 6.848], [3.82, 6.878, 2.714], [5.272, 1.524, 8.472], [10.591, 9.528, 2.047], [2.75, 9.086, 2.03], [8.392, 3.194, 10.028], [3.632, 5.775, 5.627], [1.346, 6.379, 4.437], [3.264, 3.189, 7.128], [6.552, 5.275, 6.019], [5.586, 8.411, 4.779], [1.231, 4.989, 7.167], [2.436, 1.604, 2.644], [5.79, 9.533, 2.287], [9.227, 8.814, 4.658], [3.407, 9.66, 9.744], [1.728, 4.521, 2.36], [2.701, 3.471, 4.588], [8.566, 0.831, 8.253], [9.479, 5.711, 5.358], [8.19, 5.446, 7.744], [5.23, 1.69, 2.827], [5.014, 4.501, 4.046], [9.264, 5.626, 0.603], [1.32, 6.35, 0.167], [9.666, 0.368, 5.7], [6.129, 9.893, 9.239], [6.868, 5.884, 9.982], [7.755, 3.747, 4.35], [7.438, 2.354, 1.787], [10.035, 6.61, 2.672], [5.087, 0.666, 0.271], [5.227, 2.237, 5.497], [7.632, 7.09, 3.472], [10.488, 1.477, 10.204], [4.995, 7.356, 7.851], [1.898, 0.493, 0.438], [0.022, 3.133, 4.875], [10.564, 4.239, 9.351], [8.189, 8.174, 0.954], [10.89, 9.63, 9.945], [0.562, 1.965, 7.823], [5.09, 3.393, 10.278], [2.991, 1.448, 9.282], [10.671, 1.119, 2.606], [0.975, 10.152, 4.245], [3.757, 10.559, 4.389], [6.875, 5.318, 1.731], [0.297, 7.789, 6.392]], "Sn": [[8.807, 5.302, 9.631], [6.299, 3.595, 2.87], [0.069, 8.456, 8.314], [1.18, 0.384, 9.516], [2.048, 6.719, 6.358], [1.383, 3.062, 6.315], [6.645, 0.356, 1.842], [0.763, 2.873, 3.07], [1.43, 10.584, 2.161], [10.457, 7.263, 4.554], [2.305, 10.252, 5.978], [4.24, 8.808, 3.386], [3.711, 1.647, 4.263], [3.096, 5.284, 3.632], [9.191, 2.14, 0.747], [9.881, 10.52, 3.754], [1.134, 5.566, 9.24], [5.397, 5.228, 0.253], [9.732, 2.515, 8.615], [4.798, 4.185, 6.033]], "W": [[8.579, 10.587, 6.927], [8.292, 6.691, 1.883], [3.933, 3.072, 8.91], [8.245, 4.572, 5.924], [4.743, 10.866, 9.475]], "Zn": [[6.304, 6.062, 8.072], [4.895, 8.634, 6.512], [3.953, 2.099, 1.187], [7.205, 8.989, 3.981], [3.849, 7.808, 9.249], [9.516, 9.668, 0.42], [5.418, 0.751, 6.657], [2.726, 7.298, 1.075], [0.204, 5.359, 1.37]]}}, "structure_relaxed_by_dft": {"cubic_cell_side_angstrom": 10.881, "positions_angstrom": {"O": [[4.492, 3.97, 1.642], [7.847, 10.738, 3.376], [1.991, 7.256, 8.366], [8.253, 0.258, 0.579], [2.684, 4.158, 9.534], [9.095, 9.006, 7.666], [6.882, 10.379, 6.274], [5.221, 4.273, 7.973], [4.097, 10.358, 7.253], [2.953, 8.378, 5.646], [1.164, 10.111, 7.7], [2.246, 1.288, 5.686], [10.28, 6.725, 9.081], [4.167, 6.708, 10.764], [10.29, 3.491, 1.654], [8.866, 3.112, 6.828], [3.812, 6.855, 2.694], [5.301, 1.522, 8.449], [10.546, 9.503, 2.05], [2.726, 9.067, 2.028], [8.36, 3.176, 9.997], [3.629, 5.767, 5.6], [1.354, 6.365, 4.395], [3.28, 3.2, 7.107], [6.561, 5.255, 5.973], [5.563, 8.344, 4.762], [1.235, 4.973, 7.144], [2.372, 1.59, 2.693], [5.743, 9.485, 2.262], [9.176, 8.8, 4.669], [3.336, 9.634, 9.717], [1.714, 4.489, 2.345], [2.702, 3.468, 4.581], [8.514, 0.821, 8.24], [9.478, 5.687, 5.316], [8.186, 5.434, 7.694], [5.181, 1.675, 2.801], [5.008, 4.5, 4.021], [9.229, 5.623, 0.594], [1.335, 6.323, 0.164], [9.622, 0.377, 5.697], [6.096, 9.807, 9.203], [6.853, 5.876, 9.954], [7.735, 3.701, 4.309], [7.39, 2.334, 1.759], [9.997, 6.608, 2.648], [5.047, 0.65, 0.245], [5.234, 2.247, 5.472], [7.607, 7.058, 3.464], [10.46, 1.443, 10.187], [4.957, 7.308, 7.805], [1.93, 0.565, 0.469], [0.01, 3.135, 4.879], [10.547, 4.205, 9.341], [8.131, 8.168, 0.941], [0.027, 9.58, 9.947], [0.572, 1.949, 7.814], [5.138, 3.377, 10.25], [3.012, 1.429, 9.222], [10.574, 1.138, 2.59], [0.953, 10.131, 4.244], [3.747, 10.523, 4.388], [6.828, 5.285, 1.719], [0.305, 7.776, 6.361]], "Sn": [[8.779, 5.277, 9.585], [6.253, 3.566, 2.836], [0.088, 8.417, 8.301], [1.217, 0.382, 9.495], [2.049, 6.698, 6.324], [1.387, 3.053, 6.311], [6.592, 0.346, 1.801], [0.718, 2.878, 3.067], [1.413, 10.561, 2.167], [10.427, 7.261, 4.524], [2.272, 10.218, 5.959], [4.214, 8.77, 3.386], [3.705, 1.647, 4.258], [3.097, 5.253, 3.592], [9.154, 2.111, 0.758], [9.813, 10.501, 3.747], [1.156, 5.524, 9.212], [5.358, 5.212, 0.248], [9.702, 2.49, 8.6], [4.804, 4.2, 6.008]], "W": [[8.537, 10.53, 6.914], [8.241, 6.671, 1.858], [3.986, 3.061, 8.871], [8.249, 4.532, 5.874], [4.711, 10.801, 9.401]], "Zn": [[6.325, 6.081, 8.031], [4.891, 8.62, 6.496], [3.823, 2.043, 1.167], [7.169, 8.961, 3.97], [3.827, 7.785, 9.212], [9.475, 9.615, 0.409], [5.422, 0.764, 6.627], [2.708, 7.303, 1.068], [0.2, 5.355, 1.37]]}}, "run_times": ["r²SCAN response to a field in our DFT code, 4 runs (98 to 102 atoms): 28 to 39 s each on one H100."]}